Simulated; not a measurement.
{"formula": "Li5SbS", "space_group": "P4/mmm", "property": "Bader charges", "method": {"name": "r²SCAN, with Bader's analysis of the density", "program": "our DFT code", "known_error": "In our tests on over 100 crystals, our DFT code's and VASP's mean charges of an element differed by 0.01 e in the median, and by about 0.3 e at most, in perchlorates, where our DFT code's match a calculation with all the electrons."}, "notes": ["A Bader charge is not an oxidation state: in a salt it's usually smaller, and in an alloy it also counts how the atoms share the space.", "Our own script averages the atoms' charges, and gives any maximum of the density on a bond between two like atoms of a non-metal or metalloid to those atoms.", "The values leave out spin–orbit coupling."], "caution": "The crystal's structure or ground state is in some doubt; see the notes after the results.", "structure": {"cell": {"a": 4.297, "c": 6.372}, "sites": [["Li", "1a", 0, 0, 0], ["Li", "4i", 0, 0.5, 0.2861], ["Sb", "1c", 0.5, 0.5, 0], ["S", "1b", 0, 0, 0.5]], "relaxed_in": "r²SCAN", "starting_structure": "a calculated one from the Materials Project"}, "values": {"mean_charges_e": {"Li": 0.87, "Sb": -2.51, "S": -1.83}, "mean_basin_volumes_Å3": {"Li": 3.8, "Sb": 57.0, "S": 41.4}}, "ground_state": {"method": "r²SCAN", "program": "our DFT code", "energy_above_hull_meV_per_atom": 56, "magnetic_order": "none"}, "notes_on_the_results": {"notes": ["The remaining notes are on the crystal's structure and ground state.", "Without spin–orbit coupling, a narrow gap in r²SCAN of a compound of Sb, Te, Hg or Tl can be too wide as well as too narrow."]}, "run_times": {"this_property": ["Our DFT code, r²SCAN single point with Bader charges (7 atoms, 288 k-points): 9 s on 4 vCPUs (Intel Xeon)."]}}